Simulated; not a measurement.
{"formula": "YAg3Ni4O12", "space_group": "Im-3", "property": "magnetic moments under pressure", "method": {"name": "r²SCAN+U (U = 2.4 eV on Ni), from cells of slightly less and more volume with the shape and atoms relaxed, at 0 K", "program": "dft", "known_error": "In our tests of r²SCAN on three strongly magnetic metals, the net moment's fall with pressure was within 12% of the measured one in two of them, but three times too small in YFe₂, and in 29 crystals whose d ln m/d ln V was 1 or more, another meta-GGA found no magnetic order in half, and typically differed by a factor of two in the rest."}, "notes": ["The remaining notes are on the crystal's structure and ground state.", "r²SCAN+U can choose the wrong magnetic order, or give one to a crystal that really has none."], "caution": "The crystal's structure or ground state is in some doubt; see the notes after the results.", "structure": {"cell": {"a": 7.373}, "sites": [["Ag", "6b", 0, 0.5, 0.5], ["Y", "2a", 0, 0, 0], ["Ni", "8c", 0.25, 0.25, 0.25], ["O", "24g", 0, 0.1782, 0.2931]], "relaxed_in": "r²SCAN+U (U = 2.4 eV on Ni)", "starting_structure": "a calculated one from the Open Quantum Materials Database"}, "values": {"log_moment_slope_with_log_volume": 1.48, "hydrostatic_bulk_modulus_GPa": 195}, "ground_state": {"method": "r²SCAN+U", "program": "dft", "energy_above_hull_meV_per_atom": 0, "magnetic_order": "ferromagnetic"}, "notes_on_the_results": {"notes": ["With 2% less and more volume (steps of 0.02 in ln V), and the shape and atoms relaxed, in the same magnetic order, the pressure changes by +4.09 and −3.70 GPa, which is a bulk modulus of 195 GPa.", "The integral of the spin density's size, which is 0.30 μB per atom, changes by −2.90% when squeezed and by +3.04% when stretched, so d ln m/d ln V is 1.48. The net moment doesn't change.", "The remaining notes are on the crystal's structure and ground state.", "The Ni ions lie on a symmetry axis and, by a rough count from the net moment, may have their d level partly filled, and no run started from a Jahn–Teller distortion that alternates from ion to ion. So r²SCAN+U could have missed a gap that needs such a distortion, or an order of the orbitals or charges.", "The crystal comes out as a metal with its U, which suits insulators: a U favours moments, and an order of charges or orbitals that would open a gap can be missed."]}, "run_times": {"this_property": ["r²SCAN+U relaxation in a fixed cell, 3 runs (20 atoms, 8×8×8 k-mesh, spin-polarised): from 12 s (1 step) to 33 s (3 steps) on 16 vCPUs, summing to 75 s."]}}